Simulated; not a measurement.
{"formula": "HgIBr", "space_group": "Cmc2_1", "property": "lattice thermal conductivity", "of": {"temperature_K": 300}, "method": {"name": "the phonons' Boltzmann equation with three-phonon, four-phonon and isotope scattering, and wave-like tunnelling between branches, on forces from r²SCAN+rVV10", "program": "The DFT code, phono3py 4.13 and FourPhonon 1.3, with our own scripts for the force constants", "known_error": "In our tests near 300 K, some in PBEsol, crystals that were too anharmonic for this method or had imaginary modes came out at 0.3 to 4 times the measured value."}, "notes": ["I and Br are ordered here on sites with like surroundings, over which a real sample may mix them at random. The conductivity is the ordered model's. Scattering by disorder is left out, so the disordered alloy's may be several times lower, above all where it mixes unlike masses.", "Wavevectors q are in the reciprocal axes of the conventional cell.", "The values leave out spin–orbit coupling.", "The remaining notes are on the crystal's structure and ground state.", "In a crystal of molecules, the gap in r²SCAN+rVV10 was typically 35 to 45% narrower than by G₀W₀ in our tests.", "With spin–orbit coupling a gap in r²SCAN+rVV10 is usually too narrow, so it needn't be nearer the real one than the gap without."], "caution": "Some of these results are doubtful; see the notes after them.", "structure": {"cell": {"a": 4.548, "b": 7.199, "c": 13.067}, "sites": [["Hg", "4a", 0, 0.1577, 0], ["I", "4a", 0, 0.111, 0.3618], ["Br", "4a", 0, 0.4158, 0.128]], "relaxed_in": "r²SCAN+rVV10", "starting_structure": "a calculated one from the Materials Project"}, "values": {"conductivity_W_per_m_K": null}, "ground_state": {"method": "r²SCAN+rVV10", "program": "dft", "energy_above_hull_meV_per_atom": 6, "magnetic_order": "none"}, "notes_on_the_results": {"notes": ["The conductivity isn't settled, since at 300 K the calculated widths of its phonons are on average 18.8% of their frequencies, counting none as over 100%, and we trust this perturbation theory only up to 8%. Without four-phonon scattering, whose calculated rates are unsure once they are so high, the mean width would be 9.0%. The fitted force constants give no imaginary phonon.", "Much of the heat would pass by tunnelling between modes, which this method overestimates in a crystal of weakly bound layers, chains or molecules. The solution itself came to 0.20 W/(m K), as a mean over directions. That and the figures below may be far off, and count as no values. In our tests, crystals that were too anharmonic mostly came out at 0.4 to 0.9 times their measured conductivities, but CuI at 4 times. The force constants were fitted to the forces in 244 randomly displaced supercells, with Born charges found by perturbation theory with r²SCAN.", "By direction, the solution came to 0.16 W/(m K) along a, 0.28 along b and 0.17 along c. The lowest isn't settled, since much of it is tunnelling between modes, which this method overestimates across weakly bound layers or chains. The middle principal value, 0.17, may be too high, since 44% of it is tunnelling between modes, which this method overestimates across weakly bound chains or molecules.", "The heat capacity is 1.14 MJ/(m³ K). In displacements as large as classical thermal motion's, the cubic forces are 23% of the harmonic ones. The strongest bonds set that figure, which says little of a loosely held atom. Over all the modes, most of which carry little heat, the phonons' widths are on average 18.8% of their frequencies, and would be 9.0% without four-phonon scattering. Four-phonon collisions make 43% of the scattering of those that carry the heat.", "Half of the heat is carried by phonons below 17 cm⁻¹, and nine tenths below 61, in a spectrum that reaches 224 and whose widest gap runs from 87 to 148. Half is carried by free paths of over 3.4 nm, in modes that hold 1.6% of the heat capacity. Half is carried by phonons that are faster than 0.87 km/s, and half by those that live longer than 3.6 ps. These medians follow whichever modes still carry the heat, so more scattering can raise them.", "By frequency, in steps of 10 cm⁻¹ from zero, the shares of the heat are 28, 30, 17, 6, 4, 5, 5 and 4%, with 2% above 80. By branch, counted from the lowest at each wavevector, the first 6 carry 21, 21, 17, 9, 8 and 5%, and the other 12 together 20%.", "These are the 8 modes with the largest shares of the heat on this mesh of 1,870 wavevectors, each with its number of equivalent wavevectors, its frequency, speed and lifetime, and their joint share: branch 3 at q = (0, 0, 1/5), ×2, 8 cm⁻¹, 1.6 km/s, 23 ps, 2.1%; branch 3 at q = (0, 1/11, 0), ×2, 8 cm⁻¹, 1.9 km/s, 18 ps, 1.9%; branch 2 at q = (0, 1/11, 1/5), ×4, 7 cm⁻¹, 1.1 km/s, 24 ps, 1.6%; branch 3 at q = (0, 1/11, 1/5), ×4, 11 cm⁻¹, 1.8 km/s, 8.6 ps, 1.4%; branch 1 at q = (1/17, 1/11, 1/5), ×8, 6 cm⁻¹, 0.83 km/s, 21 ps, 1.4%; branch 3 at q = (1/17, 0, 0), ×2, 6 cm⁻¹, 1.3 km/s, 27 ps, 1.4%; branch 2 at q = (1/17, 1/11, 1/5), ×8, 8 cm⁻¹, 1.0 km/s, 14 ps, 1.4%; branch 2 at q = (0, 0, 1/5), ×2, 6 cm⁻¹, 1.1 km/s, 33 ps, 1.4%. The modes nearest Γ also stand for the longer waves that the mesh misses, so their shares, and those of the lowest frequencies, depend on the mesh. The four-phonon rates are sampled at random, so the lifetime and share of a mode that is scattered mostly that way can be far off.", "It would be 59% higher without four-phonon scattering, the same with one isotope of each element, and 1% lower by relaxation times, which treat every collision as resisting the flow. Tunnelling between modes gives 37% of it, or 0.08 W/(m K), which is left out of the shares of the heat above. Our own correction for the longest sound waves, which phono3py's mesh samples poorly, gives 6% of the conductivity. In grains of 100 nm, whose walls scatter every phonon, it is 0.19 W/(m K), or 95% as much. That includes 0.08 W/(m K) of tunnelling, which was calculated again with the walls' scattering added to the modes' widths. Of the heat in those grains, tunnelling aside, half is carried below 18 cm⁻¹ and nine tenths below 62, and the lowest three branches carry 56%. Tunnelling isn't calculated again for the mean values without four-phonon scattering and with one isotope of each element, but is held at 0.08 W/(m K).", "By the fitted force constants, the lowest optical mode at Γ is 14 cm⁻¹, moving the atoms mostly along a, with 72% of its kinetic energy on Hg, 17% on I and 11% on Br; and the lowest mode of the waves that double the cell, at q = (0, 0, 1/2), is 9 cm⁻¹, moving the atoms mostly along a, with 56% of its kinetic energy on Hg, 26% on I and 18% on Br. Under 40 cm⁻¹ the fit can be off by tens of cm⁻¹, and can hide a weak instability. A mode can be low because its atoms are heavy, so these shares needn't show which atom is held most loosely.", "At 300 K its phonons are strongly damped. Heat then also shifts their frequencies, which is left out, and can change the value by a third or more.", "A separate calculation of its harmonic spectrum, by frozen waves, found no imaginary mode at its own wavevectors."]}, "run_times": {"this_property": ["Drawing of randomly displaced supercells: 2 s on 4 vCPUs (AMD EPYC).", "r²SCAN+rVV10 single point, 244 runs: from 11 s (18 atoms, 4 k-points) to 37 s (24 atoms, 6 k-points) on 4 vCPUs (Intel Xeon), summing to 83 min.", "r²SCAN+rVV10 single point, 4 runs: from 8 s (24 atoms, 9 k-points) to 13 s (30 atoms, 8 k-points) on 16 vCPUs (Intel Xeon), summing to 39 s.", "r²SCAN DFPT permittivity and Born charges with their ground state (6 atoms, 64 k-points, further k-points of its own for the field's response): 45 s on 4 vCPUs (Intel Xeon 6975P-C).", "phono3py and FourPhonon, phonon Boltzmann transport with three-phonon scattering and randomly sampled four-phonon processes, after a fit of force constants to given forces (6 atoms, 1,870 three-phonon q-points): 6.5 min on 16 vCPUs (AMD EPYC).", "Together these used 7.5 vCPU-hours."]}}